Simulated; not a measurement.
{"formula": "Ba2Ag3Al4Ge", "space_group": "P-4m2", "property": "orbital make-up of the electronic states", "method": {"name": "r²SCAN, with Löwdin's projections of the states", "program": "our DFT code", "known_error": "In our tests on 61 crystals, our DFT code and VASP agreed within 0.05 eV on a centre and 1 point on a share nine times in ten, but another choice of orbitals often changes a share by 10 to 60% of itself, and typically moves a centre by 0.1 eV, or by 0.3 for an early metal's d and 0.7 for a metal's p."}, "notes": ["Our DFT code projects the states on free atoms' orbitals, made orthogonal by Löwdin's method, and our own script averages over energy, so counts and shares are approximate.", "A shell's centre is the mean energy of the middle 80% of its filled states, over all its element's atoms, and its marks are the means around their 10% and 90% points. Its count includes its share of the bonds, so a formally empty shell has one too.", "Energies are from the Fermi level, and states are counted down to −12 eV, or −17 for Ba 5p, Al 3p, Ge 4s and Ge 4p. A shell may have gaps between its marks, so its centre is a mean and needn't be a level. Weight in a distant band can pull a mark far out, and the centre too.", "Densities of states are of both spins, and are converged to about 5%, except beside narrow peaks and in dips. Those at the Fermi level are averaged over about 0.1 eV, so beside a steep edge they take in its tail.", "The rest of the states lies in shells that aren't named, such as most elements' outer s, or in no orbital, as between the atoms. Most metals' empty p shells aren't projected on, so their neighbours' counts and shares take in part of that weight.", "The empty d shell of Ba is projected on for the shares, and not for the counts.", "The d shell of Ba is wide enough to take in part of the neighbours' states, so its weight at the Fermi level can be too high.", "These states are calculated without spin–orbit coupling, which would split Ba 5p."], "structure": {"cell": {"a": 4.584, "c": 11.137}, "sites": [["Ba", "2g", 0, 0.5, 0.2469], ["Ag", "1a", 0, 0, 0], ["Ag", "2g", 0, 0.5, 0.6276], ["Al", "1c", 0.5, 0.5, 0.5], ["Al", "1d", 0, 0, 0.5], ["Al", "2g", 0, 0.5, 0.8734], ["Ge", "1b", 0.5, 0.5, 0]], "relaxed_in": "r²SCAN", "starting_structure": "a calculated one from the Alexandria database"}, "values": {"filled_shells": {"Ba 5p": {"electrons_per_atom": 6.0, "centre_eV": -13.42, "lower_mark_eV": -13.6, "upper_mark_eV": -12.5}, "Ag 4d": {"electrons_per_atom": 9.8, "centre_eV": -5.32, "lower_mark_eV": -6.0, "upper_mark_eV": -4.5}, "Al 3p": {"electrons_per_atom": 2.5, "centre_eV": -2.45, "lower_mark_eV": -7.4, "upper_mark_eV": -0.3}, "Ge 4s": {"electrons_per_atom": 1.4, "centre_eV": -8.46, "lower_mark_eV": -9.8, "upper_mark_eV": -3.1}, "Ge 4p": {"electrons_per_atom": 3.1, "centre_eV": -3.11, "lower_mark_eV": -6.4, "upper_mark_eV": -0.9}}, "states_at_the_fermi_level_per_eV_per_atom": 0.61, "mean_states_per_eV_per_atom_in_ranges_from_the_fermi_level": {"−1.5 to 0 eV": 0.46, "−0.3 to 0 eV": 0.57, "0 to 0.3 eV": 0.49, "0 to 1.5 eV": 0.35}, "shares_at_the_fermi_level_percent": {"Al 3p": 45, "Ba 5d": 27, "Ge 4p": 7, "Ag 4d": 4, "Ge 4s": 1, "the rest": 15}, "states_at_the_fermi_level_per_eV_per_atom_of_its_element": {"Ba 5d": 0.81, "Ag 4d": 0.083, "Al 3p": 0.68, "Ge 4s": 0.087, "Ge 4p": 0.42}}, "ground_state": {"method": "r²SCAN", "program": "our DFT code", "energy_above_hull_meV_per_atom": 111, "magnetic_order": "none"}, "notes_on_the_results": {"notes": ["Within 1.5 eV of the Fermi level the density of states, per eV and atom and averaged over about 0.1 eV, is highest (0.64) at −0.35 eV. It stays above half of that from −2.88 to +0.83 eV, which reaches beyond those 1.5 eV. Within 1.5 eV of the Fermi level it is lowest (0.25) at +1.00 eV."]}, "run_times": {"this_property": ["Our DFT code, r²SCAN single point with density of states, 2 runs (10 atoms, 256 k-points, 1,176-point k-mesh for the density of states): 24 to 52 s each on 16 vCPUs.", "Of these, the runs added for the analysis of the shells (methods run: r²SCAN) used 6.4 vCPU-minutes.", "Of these, the runs added for the analysis of the Fermi level (methods run: r²SCAN) used 14 vCPU-minutes.", "A calculation may also rest on runs that weren't added for it."]}}